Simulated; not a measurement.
{"material": "amorphous Ge₂₀Ag₆Te₇₄", "family": "selector and phase-change alloys", "design": {"base": "Te", "second": "Ag", "second_percent": 6, "third": "Ge", "third_percent": 20, "fourth": null, "fourth_percent": 0}, "nominal_atomic_percent": {"Ag": 6.0, "Ge": 20.0, "Te": 74.0}, "method": "One cell of this glass, which learned potentials quenched from the melt and DFT then relaxed. One cell's values scatter about the glass's. The melts were cooled under a load, which was chosen to bring six trial glasses near their measured densities. So fast a quench leaves more disorder than a real glass has, and the composition may really crystallise or unmix. VASP then calculated the cells in r²SCAN+rVV10 at one k-point, without spin. A cell counts as relaxed if no force is over 0.15 eV/Å. A learned potential proposes how the ions follow a strain or a field, and directions in which it slides are pinned. That can leave one cell's modulus a fifth too high. The moduli are Voigt's averages, an upper bound. Neighbours are counted within 0.4 Å of the sum of their covalent radii but not across four-membered rings, and their means are over the atoms. The mean bond length averages each kind of bond's median. The formation energy is from the elements' crystals and molecules, whose runs had their own cutoff and k-meshes, with no correction. The electrons' responses are plain r²SCAN's. The spectrum is of independent electrons on a finer mesh, with the empty bands raised by HSE06's shift. Tauc's line is fitted where α is 100,000 to 400,000 per cm. The index is at 1550 nm, from that spectrum alone. The index leaves out the defects' absorption, below the Tauc gap or under 0.25 eV in r²SCAN. A nearly gapless cell's index can be a fifth from the others'.", "check_against_measurements": {"summary": "Against measurements on chalcogenide films and glasses, this method's mean error, and its root-mean-square error in a change, were: density 3% low and 4% (32 cases, and 1 with no value); Young's modulus 14% low and 20% (32 cases); index 7% high and 11% (18 cases); dielectric constant κ 4% high and 24% (8 cases, and 2 with no value); Tauc gap 22% low and 29% (27 cases). Over amorphous materials of all sorts, they were 1% high and 2% for 50 bond lengths, and 1% high and 13% for 53 coordination numbers. Between like materials the Tauc gap did no better than predicting no change. There were too few cases to judge dielectric constant κ. No formation energy or thermal conductivity was compared.", "properties": {"density": {"bar": "met", "least_change_taken_as_resolved": "10%"}, "Young's modulus": {"bar": "missed, with an error in a change of 20%, against a bar of 13% and 44% for predicting no change", "least_change_taken_as_resolved": "22%"}, "refractive index": {"bar": "missed, with an error in a change of 11%, against a bar of 3.5% and 22% for predicting no change", "least_change_taken_as_resolved": "13%"}, "mean bond length": {"bar": "missed, with an error in a change of 2.7% among films, against a bar of 2% and 22% for predicting no change", "least_change_taken_as_resolved": "4%"}, "mean coordination number": {"bar": "missed, with an error in a change of 13% (15% among films), against a bar of 10% and 69% for predicting no change", "least_change_taken_as_resolved": "17%"}}, "failed": {"Tauc gap, between like materials": "an error in a change of 29%, against a bar of 9% and 24% for predicting no change"}}, "atoms_in_the_cell": {"Ag": 6, "Ge": 20, "Te": 74}, "density_g_per_cm3": 5.74, "youngs_modulus_gpa": 23.394, "mean_coordination": 2.82, "mean_bond_length_angstrom": 2.767, "formation_energy_ev_per_atom": 0.074, "refractive_index": 4.693, "tauc_gap_ev": 0.542, "bulk_modulus_gpa": 19.618, "shear_modulus_gpa": 8.989, "hse06_gap_between_levels_at_gamma_ev": 0.256, "failures": ["It gave no response to a field. Its gap in r²SCAN is under 0.25 eV, which is too narrow for a finite field."], "structure_from_the_learned_potential": {"cubic_cell_side_angstrom": 14.673, "positions_angstrom": {"Ag": [[5.283, 1.35, 3.281], [13.397, 7.213, 7.74], [9.411, 10.517, 3.245], [6.067, 12.087, 0.987], [0.006, 3.61, 9.552], [13.611, 2.069, 0.314]], "Ge": [[12.193, 0.921, 10.801], [3.772, 8.806, 11.1], [0.775, 7.352, 3.805], [5.958, 2.958, 10.955], [3.16, 13.415, 6.491], [0.748, 10.882, 2.631], [14.668, 8.215, 13.902], [0.8, 0.974, 6.758], [1.94, 1.858, 3.167], [2.998, 10.529, 3.541], [9.186, 10.917, 14.522], [3.507, 11.041, 12.331], [7.767, 4.068, 2.476], [14.476, 3.816, 13.399], [9.128, 14.556, 3.957], [8.018, 12.455, 7.321], [9.127, 7.604, 5.935], [7.041, 4.657, 13.816], [11.65, 12.858, 7.737], [1.283, 14.077, 10.297]], "Te": [[1.714, 6.967, 7.312], [7.728, 0.238, 10.338], [0.045, 1.417, 11.351], [10.184, 4.819, 1.821], [3.898, 12.762, 2.539], [4.384, 7.186, 6.206], [9.948, 12.469, 5.53], [2.84, 10.116, 0.022], [10.993, 8.908, 11.833], [1.818, 9.517, 9.187], [10.912, 2.815, 12.165], [7.628, 11.4, 12.376], [11.208, 5.649, 8.762], [4.478, 12.66, 8.838], [0.888, 14.486, 4.387], [0.36, 13.356, 8.008], [9.498, 5.495, 13.752], [6.71, 10.406, 4.09], [8.886, 6.093, 10.375], [7.0, 4.494, 4.897], [3.655, 3.188, 4.604], [8.933, 1.673, 5.939], [2.55, 7.322, 13.904], [8.506, 3.244, 9.998], [7.625, 1.525, 1.842], [9.58, 12.207, 9.408], [5.897, 9.274, 0.863], [9.116, 0.213, 12.829], [11.72, 10.416, 14.06], [3.244, 1.944, 7.345], [3.434, 1.701, 1.047], [4.994, 13.109, 13.217], [6.996, 7.519, 4.406], [14.099, 8.767, 1.906], [14.374, 3.172, 2.79], [5.88, 6.604, 8.492], [6.859, 0.136, 7.316], [0.754, 4.647, 5.796], [9.474, 5.103, 6.555], [2.281, 4.457, 12.783], [11.063, 8.553, 4.444], [6.641, 2.008, 13.759], [12.88, 4.816, 11.502], [6.018, 3.443, 8.277], [5.86, 5.36, 1.299], [13.521, 2.738, 7.211], [14.605, 7.761, 10.331], [11.586, 13.477, 12.17], [3.581, 8.072, 3.095], [5.815, 5.607, 11.764], [14.366, 12.821, 1.233], [11.012, 3.23, 4.36], [6.444, 8.884, 12.718], [13.603, 5.868, 0.17], [13.145, 6.163, 5.106], [12.176, 11.984, 2.851], [11.948, 9.587, 7.097], [3.665, 0.407, 10.029], [8.671, 8.664, 1.041], [6.176, 10.587, 6.854], [8.658, 12.772, 1.55], [2.451, 10.787, 6.042], [9.338, 9.151, 8.058], [1.234, 5.396, 1.918], [11.336, 0.95, 8.302], [11.653, 0.613, 3.39], [14.123, 11.229, 4.91], [6.021, 9.302, 9.624], [1.985, 5.476, 10.064], [11.699, 0.241, 0.554], [5.378, 13.689, 4.78], [12.763, 10.171, 10.149], [2.368, 14.29, 14.005], [1.093, 12.149, 12.03]]}}, "structure_relaxed_by_dft": {"cubic_cell_side_angstrom": 14.947, "positions_angstrom": {"Ag": [[5.348, 1.302, 3.3], [13.626, 7.417, 7.832], [9.686, 10.737, 3.248], [6.098, 12.226, 0.983], [0.055, 3.639, 9.783], [13.87, 1.999, 0.473]], "Ge": [[12.463, 1.003, 11.096], [3.611, 8.944, 11.355], [0.729, 7.427, 3.875], [6.368, 3.021, 11.204], [3.289, 13.626, 6.543], [0.704, 11.043, 2.786], [0.588, 8.69, 14.168], [0.879, 1.048, 6.902], [2.0, 1.838, 3.258], [2.999, 10.685, 3.649], [9.273, 11.144, 14.835], [3.54, 11.254, 12.58], [7.934, 4.206, 2.461], [14.595, 3.82, 13.773], [9.238, 14.856, 4.11], [8.274, 12.728, 7.481], [9.314, 7.724, 5.973], [7.144, 4.873, 14.058], [11.922, 12.99, 7.81], [1.338, 14.37, 10.467]], "Te": [[1.74, 6.997, 7.446], [7.907, 0.355, 10.504], [0.089, 1.427, 11.594], [10.363, 4.823, 1.74], [3.937, 12.881, 2.596], [4.358, 7.281, 6.338], [10.14, 12.712, 5.613], [2.697, 10.357, 14.932], [11.228, 9.008, 12.078], [1.85, 9.593, 9.362], [11.122, 2.926, 12.406], [7.761, 11.67, 12.667], [11.43, 5.854, 8.873], [4.606, 12.929, 8.909], [0.921, 14.772, 4.522], [0.439, 13.682, 8.132], [9.61, 5.679, 14.02], [7.084, 10.637, 4.372], [9.08, 6.246, 10.486], [7.245, 4.636, 4.901], [3.755, 3.165, 4.695], [9.216, 1.73, 6.078], [2.725, 7.034, 14.306], [8.793, 3.392, 10.1], [7.661, 1.637, 1.84], [9.909, 12.441, 9.526], [5.881, 9.36, 0.787], [9.196, 0.292, 12.986], [11.794, 10.442, 14.374], [3.419, 1.892, 7.415], [3.457, 1.667, 1.091], [4.975, 13.4, 13.528], [7.112, 7.631, 4.534], [14.493, 8.899, 1.836], [14.651, 3.12, 2.942], [5.872, 6.71, 8.673], [7.047, 0.096, 7.263], [0.786, 4.727, 5.871], [9.699, 5.24, 6.69], [2.171, 4.585, 12.974], [11.307, 8.769, 4.579], [6.734, 2.195, 14.087], [13.122, 4.814, 11.757], [6.282, 3.48, 8.551], [6.009, 5.525, 1.327], [13.82, 2.775, 7.432], [14.753, 8.026, 10.435], [11.736, 13.851, 12.485], [3.706, 8.253, 3.191], [6.04, 5.761, 11.893], [14.703, 13.033, 1.325], [11.187, 3.216, 4.363], [6.5, 9.208, 12.928], [13.83, 5.937, 0.205], [13.426, 6.242, 5.265], [12.446, 12.251, 2.835], [12.095, 9.812, 7.244], [3.74, 0.393, 10.13], [8.633, 8.922, 1.134], [6.413, 10.814, 7.018], [8.714, 12.992, 1.609], [2.521, 11.003, 6.165], [9.429, 9.305, 8.061], [1.032, 5.429, 1.914], [11.786, 0.961, 8.53], [11.789, 0.599, 3.443], [14.252, 11.445, 4.987], [5.794, 9.333, 9.844], [1.917, 5.619, 10.23], [11.882, 0.183, 0.514], [5.464, 13.904, 4.768], [12.898, 10.377, 10.337], [2.408, 14.608, 14.232], [1.132, 12.424, 12.182]]}}, "run_times": ["melt and quench on the learned potential PET-MAD-S 1.6 (with VASP's single points, to correct its pressure), 6 runs (100 atoms): 4,336 to 9,867 s each on 4 vCPUs (AMD EPYC).", "r²SCAN+rVV10 relaxation in VASP, 6 runs (100 atoms): 749 to 1,883 s each on 16 vCPUs (AMD EPYC, Intel Xeon).", "r²SCAN response to a field in VASP, with no result, 3 runs: 76 to 161 s each on 16 vCPUs (AMD EPYC, Intel Xeon).", "r²SCAN+rVV10 elastic constants in VASP, 6 runs (100 atoms): 759 to 2,545 s each on 16 vCPUs (AMD EPYC, Intel Xeon).", "HSE06 levels in VASP, 4 runs (100 atoms): 263 to 311 s each on 16 vCPUs (AMD EPYC, Intel Xeon).", "r²SCAN optical spectrum in VASP, 4 runs (100 atoms): 589 to 1,841 s each on 16 vCPUs (AMD EPYC, Intel Xeon).", "r²SCAN response to a field in VASP (100 atoms): 5,173 s on 16 vCPUs (AMD EPYC).", "r²SCAN+rVV10 force constants in VASP (100 atoms): 1,012 s on 16 vCPUs (AMD EPYC)."]}